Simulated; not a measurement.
{"formula": "Hf3Fe", "space_group": "Immm", "property": "orbital make-up of the electronic states", "method": {"name": "r²SCAN, with Löwdin's projections of the states", "program": "our DFT code", "known_error": "In our tests on 61 crystals, our DFT code and VASP agreed within 0.05 eV on a centre and 1 point on a share nine times in ten, but another choice of orbitals often changes a share by 10 to 60% of itself, and typically moves a centre by 0.1 eV, or by 0.3 for an early metal's d and 0.7 for a metal's p."}, "notes": ["Our DFT code projects the states on free atoms' orbitals, made orthogonal by Löwdin's method, and our own script averages over energy, so counts and shares are approximate.", "A shell's centre is the mean energy of the middle 80% of its filled states, over all its element's atoms, and its marks are the means around their 10% and 90% points. Its count includes its share of the bonds, so a formally empty shell has one too.", "Energies are from the Fermi level, and states are counted down to −12 eV, or −17 for Hf 5d. A shell may have gaps between its marks, so its centre is a mean and needn't be a level. Weight in a distant band can pull a mark far out, and the centre too.", "Densities of states are of both spins, and are converged to about 5%, except beside narrow peaks and in dips. Those at the Fermi level are averaged over about 0.1 eV, so beside a steep edge they take in its tail.", "The rest of the states lies in shells that aren't named, such as most elements' outer s, or in no orbital, as between the atoms. Most metals' empty p shells aren't projected on, so their neighbours' counts and shares take in part of that weight.", "These states are calculated without spin–orbit coupling, which would split Hf 5d.", "The remaining notes are on the crystal's structure and ground state.", "r²SCAN puts the magnetic metals Cr, Fe and Co too low in energy beside many of their compounds, so one that has been made can seem unstable, most of all where that element is among its competing phases.", "r²SCAN can give a metal moments that are too large, or that the real one lacks, and can choose the wrong order."], "caution": "The crystal's structure or ground state is in some doubt; see the notes after the results.", "structure": {"cell": {"a": 3.28, "b": 4.787, "c": 9.691}, "sites": [["Hf", "2a", 0, 0, 0], ["Hf", "4j", 0.5, 0, 0.2891], ["Fe", "2c", 0.5, 0.5, 0]], "relaxed_in": "r²SCAN", "starting_structure": "a calculated one from the Alexandria database"}, "values": {"filled_shells": {"Hf 5d": {"electrons_per_atom": 3.1, "centre_eV": -2.04, "lower_mark_eV": -3.8, "upper_mark_eV": -0.6}, "Fe 3d": {"electrons_per_atom": 6.9, "centre_eV": -1.86, "lower_mark_eV": -3.1, "upper_mark_eV": -0.9}}, "states_at_the_fermi_level_per_eV_per_atom": 0.66, "mean_states_per_eV_per_atom_in_ranges_from_the_fermi_level": {"−1.5 to 0 eV": 1.09, "−0.3 to 0 eV": 0.59, "0 to 0.3 eV": 0.83, "0 to 1.5 eV": 0.91}, "shares_at_the_fermi_level_percent": {"Hf 5d": 71, "Fe 3d": 16, "the rest": 13}, "states_at_the_fermi_level_per_eV_per_atom_of_its_element": {"Hf 5d": 0.62, "Fe 3d": 0.42}}, "ground_state": {"method": "r²SCAN", "program": "our DFT code", "energy_above_hull_meV_per_atom": 96, "magnetic_order": "antiferromagnetic"}, "notes_on_the_results": {"notes": ["Within 1.5 eV of the Fermi level the density of states, per eV and atom and averaged over about 0.1 eV, is highest (1.70) at −1.30 eV. Within 1.5 eV of the Fermi level it is lowest (0.57) at −0.25 eV.", "The remaining notes are on the crystal's structure and ground state.", "Another structure of this formula, one built by analogy with a form of Zr₃Fe, in space group Cmcm, lies 17 meV per atom below the crystal."]}, "run_times": {"this_property": ["Our DFT code, r²SCAN single point with density of states (16 atoms, 264 k-points, 1,120-point k-mesh for the density of states, spin-polarised): 5.6 min on 16 vCPUs (Intel Xeon)."]}}